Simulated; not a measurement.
{"formula": "SrPaCl6", "space_group": "R-3", "property": "magnetic ground state among collinear orders", "method": {"name": "r²SCAN+rVV10", "program": "dft", "known_error": "On compounds of Ce, Yb and the actinides in our tests, it told rightly whether a magnet has a net moment or is an antiferromagnet in 29 of 41, and gave moments to 30 of 43 that have no magnetic order. Its competing phases and elements may have used any of our builds. Put on one zero, their energies agreed within 0.13 meV per atom in nine of ten, but about one magnetic run in fifty ended in another state."}, "notes": ["The moments are spins alone, and a site's is that within a sphere whose radius is about 0.4 of its atom's shortest bond.", "The values with spin–orbit coupling rest on a further run, with no atom moved and the spins started along c. All the others leave it out.", "Few compounds of Pa have been made, so a missing competing phase is likelier than usual.", "A partly filled 5f shell has several states in r²SCAN, and a calculation can end in one that is up to 0.1 eV per atom above the lowest, with another gap and another ranking of the magnetic orders.", "The moments on protactinium are the spins alone, without the orbital moment, which opposes the spin and is usually as large or larger. The real moments on protactinium, and their order, may be quite different, or they may vanish.", "r²SCAN puts the filled 5f levels of protactinium too high and the empty ones too low, so the real gap may be much wider than r²SCAN's, as it was by 1.5 to 2 eV in our tests of three dioxides.", "With spin–orbit coupling a gap in r²SCAN+rVV10 is usually too narrow, so it needn't be nearer the real one than the gap without."], "caution": "Some of these results are doubtful; see the notes after them.", "structure": {"cell": {"a": 6.671, "c": 19.072}, "sites": [["Sr", "3a", 0, 0, 0], ["Pa", "3b", 0, 0, 0.5], ["Cl", "18f", -0.0242, 0.3119, 0.5802]], "relaxed_in": "r²SCAN+rVV10", "starting_structure": "a calculated one from the Alexandria database"}, "values": {"magnetic_order": "ferromagnetic", "kind_of_order_is_decided_in_this_method": false, "net_moment_μB_per_formula_unit": 1.0, "magnetisation_T": 0.048, "site_moments_μB": {"Pa": 0.93}, "with_spin_orbit": {"sizes_of_spin_moments_μB": {"Pa": 0.86}, "net_spin_moment_μB_per_formula_unit": 0.93}, "without_it_on_the_same_k_points": {"sizes_of_spin_moments_μB": {"Pa": 0.93}, "net_spin_moment_μB_per_formula_unit": 1.0}, "list_of_orders": [{"order": "parallel spins", "energy_meV_per_magnetic_atom": 0}, {"order": "spins opposed in none of the Pa–Pa pairs at 6.67 Å and all at 7.43 Å", "energy_meV_per_magnetic_atom": 0.0}, {"order": "spins opposed in 2/3 of the Pa–Pa pairs at 6.67 Å and 1/3 at 7.43 Å", "energy_meV_per_magnetic_atom": 0.1}, {"order": "spins opposed in 2/3 of the Pa–Pa pairs at 6.67 Å and 2/3 at 7.43 Å", "energy_meV_per_magnetic_atom": 0.1}]}, "ground_state": {"method": "r²SCAN+rVV10", "program": "dft", "energy_above_hull_meV_per_atom": 40}, "notes_on_the_results": {"notes": ["By their coarse meshes of k-points, the list's energies can be several meV off.", "The lowest orders that were compared lie within 1 meV per magnetic atom of each other, so in this method the crystal would order only below about 10 K, if at all, unless other pairs of spins couple more strongly.", "The magnetic order is undecided, since the lowest states are too close to rank with confidence. One of them has opposed spins and no net moment, and the values are for another.", "This is the lowest state found from five collinear starts. The list's distances and energies, per Pa, are from rougher runs with fewer k-points, on the structure relaxed from parallel spins. With the full k-points, and relaxed only where that promised a gain, the best other state lies within 0.1 meV per Pa of it. In the rougher runs, an opposed order at +0.1 meV per Pa has a gap in r²SCAN+rVV10 that is 0.06 eV wider than parallel spins'. The list leaves out the state without moments, which lies at +611."]}}